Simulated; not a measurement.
{"formula": "Fe6CoIr", "space_group": "P4/mmm", "property": "electric field gradients and quadrupole couplings", "method": {"name": "r²SCAN", "program": "dft", "known_error": "These runs use the DFT code's usual PAW data, as the ground state did."}, "notes": ["The gradients are for atoms at rest. Vzz is the tensor's principal value of largest size. A coupling is the size of eQVzz/h, for the isotope's tabulated quadrupole moment Q (Stone, IAEA, INDC(NDS)-0833, 2021). A site's number counts its element's sites in the structure's order.", "Spin–orbit coupling is left out, which can move the gradients at and beside Ir. In our tests it moved some heavy elements' by next to nothing, and Bi's in Bi₂Se₃ by over half.", "The gradients are those of the magnetic state, whose order, uneven filling of the orbitals or slight distortion can give a site a gradient or an asymmetry that the structure's symmetry forbids. Where it makes a site's atoms differ, the largest is given. An NQR line leaves out the hyperfine field of that order, which would split it.", "The remaining notes are on the crystal's structure and ground state.", "r²SCAN puts the magnetic metals Cr, Fe and Co too low in energy beside many of their compounds, so one that has been made can seem unstable, most of all where that element is among its competing phases.", "The magnetic orders were compared without spin–orbit coupling, which is strong on Ir, and can change which is lowest.", "r²SCAN can give a metal moments that are too large, or that the real one lacks, and can choose the wrong order."], "caution": "Some of these results are doubtful; see the notes after them.", "structure": {"cell": {"a": 4.09, "c": 5.782}, "sites": [["Fe", "1a", 0, 0, 0], ["Fe", "1d", 0.5, 0.5, 0.5], ["Fe", "4i", 0, 0.5, 0.259], ["Co", "1b", 0, 0, 0.5], ["Ir", "1c", 0.5, 0.5, 0]], "relaxed_in": "r²SCAN", "starting_structure": "a calculated one from the Open Quantum Materials Database"}, "values": {"sites": {"Fe1": {"Vzz_1e21_V_per_m2": 0.16, "asymmetry": 0.0}, "Fe2": {"Vzz_1e21_V_per_m2": 0.06, "asymmetry": 0.0}, "Fe3": {"Vzz_1e21_V_per_m2": 1.13, "asymmetry": 0.99}, "Co": {"Vzz_1e21_V_per_m2": 0.03}, "Ir": {"Vzz_1e21_V_per_m2": -0.84, "asymmetry": 0.0, "Vzz_axis": "along c", "isotope": "191Ir", "quadrupole_coupling_size_MHz": 16.7, "highest_NQR_line_MHz": 8.33}}}, "ground_state": {"method": "r²SCAN", "program": "dft", "energy_above_hull_meV_per_atom": 10, "magnetic_order": "ferromagnetic"}, "notes_on_the_results": {"notes": ["By Löwdin's projections in the DFT code, Ir's d orbitals hold 8.14 electrons, and dxy + dx²−y² − (dxz + dyz)/2 − dz² is +0.02, with z along the axis of Vzz. These counts move charge from anions to cations, so they compare only between sites with like neighbours, and to about 0.03 electron. A positive imbalance makes Vzz more positive, but uneven p orbitals, which aren't counted, often outweigh it.", "The gradient at Ir is less sure than the known error says.", "At Fe1, Fe2, Fe3 and Co, a coarser mesh of k-points may change the gradient by up to a quarter, or by 0.04 × 10²¹ V/m² where it is small.", "At Co the asymmetry comes out as 0.00, and 59Co's coupling and highest NQR line as 0.328 and 0.07 MHz. Only Vzz is given as a value, and it shows only that the gradient is near zero, since in a metal so small a one may be mostly the k-mesh's noise.", "Where the asymmetry is near 1, Vzz's sign and axis say little."]}, "run_times": {"this_property": ["r²SCAN single point with electric field gradients (8 atoms, 3,920 k-points, spin-polarised): 49 s on 16 vCPUs (AMD EPYC).", "r²SCAN single point with electric field gradients on a coarser k-mesh as a check (8 atoms, 1,936 k-points, spin-polarised): 1.8 min on 4 vCPUs (Intel Xeon).", "r²SCAN single point (8 atoms, 864 k-points, spin-polarised): 77 s on 4 vCPUs (AMD EPYC).", "Together these used 25 vCPU-minutes."]}}